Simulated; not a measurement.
{"formula": "RbCeSeS", "space_group": "R3m", "property": "electric field gradients and quadrupole couplings", "method": {"name": "r²SCAN+rVV10", "program": "dft", "known_error": "In our tests on 74 crystals, none a known magnet or with a U, 83 quadrupole couplings lay typically 10% from the measured ones, but small ones can be far off, and in four salts with nearly degenerate d orbitals Fe's Mössbauer splittings were mostly 1.6 to 3 times too large."}, "notes": ["The gradients are for atoms at rest. Vzz is the tensor's principal value of largest size. A coupling is the size of eQVzz/h, for the isotope's tabulated quadrupole moment Q (Stone, IAEA, INDC(NDS)-0833, 2021).", "Spin–orbit coupling is left out, which can move the gradients at and beside Ce. In our tests it moved some heavy elements' by next to nothing, and Bi's in Bi₂Se₃ by over half.", "The gradients are those of the magnetic state, whose order, uneven filling of the orbitals or slight distortion can give a site a gradient or an asymmetry that the structure's symmetry forbids. Where it makes a site's atoms differ, the largest is given. An NQR line leaves out the hyperfine field of that order, which would split it.", "The remaining notes are on the crystal's structure and ground state.", "r²SCAN leaves the 4f electron of trivalent Ce at the Fermi level, which can make an insulator a metal. A partly filled 4f shell has several states in r²SCAN, and a calculation can end in one that is up to 0.1 eV per atom above the lowest.", "r²SCAN+rVV10 can choose the wrong magnetic order, or give one to a crystal that really has none."], "caution": "The crystal's structure or ground state is in some doubt; see the notes after the results.", "values": {"sites": {"Rb": {"Vzz_1e21_V_per_m2": -4.53, "asymmetry": 0.0, "Vzz_axis": "along c", "isotope": "87Rb", "quadrupole_coupling_size_MHz": 14.6, "highest_NQR_line_MHz": 7.32}, "Ce": {"Vzz_1e21_V_per_m2": null}, "Se": {"Vzz_1e21_V_per_m2": 0.97, "asymmetry": 0.0}, "S": {"Vzz_1e21_V_per_m2": 0.104, "asymmetry": 0.0, "isotope": "33S", "quadrupole_coupling_size_MHz": 0.174, "highest_NQR_line_MHz": 0.087}}}, "structure": {"cell": {"a": 4.315, "c": 23.213}, "sites": [["Rb", "3a", 0, 0, 0], ["Ce", "3a", 0, 0, 0.4947], ["Se", "3a", 0, 0, 0.2324], ["S", "3a", 0, 0, 0.765]], "relaxed_in": "r²SCAN+rVV10", "starting_structure": "a calculated one from the Open Quantum Materials Database"}, "ground_state": {"method": "r²SCAN+rVV10", "program": "dft", "energy_above_hull_meV_per_atom": 4, "magnetic_order": "ferromagnetic", "kind_of_order_is_decided_in_this_method": false}, "notes_on_the_results": {"notes": ["In 10²¹ V/m², Vzz comes out as +4.54 (asymmetry 0.00) at Ce. That isn't given as a value, since the f shell may be partly filled, and this calculation can't be relied on for which of its orbitals are filled.", "The remaining notes are on the crystal's structure and ground state.", "The magnetic order is undecided, since the lowest states are too close to rank with confidence.", "The gap depends on the order: in r²SCAN+rVV10 and on the same k-points, another state, with opposed spins and no net moment, has a gap that is 0.08 eV wider.", "Beside the open 4f shell of trivalent Ce, the gap in r²SCAN+rVV10 usually opens at the 4f levels, and one of this size was typically a third of HSE06's in our tests."]}, "run_times": {"this_property": ["r²SCAN+rVV10 single point with electric field gradients (4 atoms, 432 k-points, spin-polarised): 1.7 min on 4 vCPUs (Intel Xeon)."]}}